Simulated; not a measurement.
{"series": "Ions by the loss of X from Ru(CO)3X2, in the gas", "what_changes": "the ligand X", "about": "These values are gathered from the members' own records, and the series may have further members that aren't given here. A pair of members is compared in the methods that have both. The methods disagree on it if two put it in opposite orders, each by more than any stated margin, and it's otherwise too close to tell if one is within that margin. Signs are counted likewise. A percentage is null where the mean size is within the margin. Agreement between methods doesn't show that they're right.", "quantities": [{"quantity": "the threshold at 0 K of dissociative attachment, with the electron on what is lost, in eV", "methods_and_checks": ["A threshold is the least energy that an electron has to bring for the parts at rest, with no barrier or resonance calculated, and a negative one means that the step gives out energy. Single points in PySCF, in a triple-zeta basis with diffuse functions (quadruple zeta for CCSD(T)), on ωB97X-D3(BJ) structures, with a shared spin–orbit shift and, unless the value is vertical, zero-point energy. A member may never have been made. Each ion has the lowest form that any start reached. Other isomers weren't searched for, and may lie lower. Thresholds of attachment aren't checked against measurements."], "members": [{"member": "e⁻ + RuH2(CO)3 → RuH(CO)3 + H⁻ (X = H)", "ωB97M-V": 2.11, "PBE0-D3(BJ)": 2.21, "r²SCAN-D4": 2.23, "B2GP-PLYP-D3(BJ)": 2.43, "CCSD(T)": 2.29}, {"member": "e⁻ + RuCl2(CO)3 → RuCl(CO)3 + Cl⁻ (X = Cl)", "ωB97M-V": -0.7, "PBE0-D3(BJ)": -0.54, "r²SCAN-D4": -0.4, "B2GP-PLYP-D3(BJ)": -0.49}, {"member": "e⁻ + RuBr2(CO)3 → RuBr(CO)3 + Br⁻ (X = Br)", "ωB97M-V": -0.92, "PBE0-D3(BJ)": -0.74, "r²SCAN-D4": -0.62, "B2GP-PLYP-D3(BJ)": -0.62}, {"member": "e⁻ + RuI2(CO)3 → RuI(CO)3 + I⁻ (X = I)", "ωB97M-V": -1.07, "PBE0-D3(BJ)": -0.95, "r²SCAN-D4": -0.95, "B2GP-PLYP-D3(BJ)": -0.74}], "agreement": {"margin": 0.05, "all methods": {"on_each_member's_sign": {"agree": 4, "disagree": 0}, "on_each_pair's_order": {"agree": 6, "disagree": 0}}, "PBE0-D3(BJ) against ωB97M-V": {"on_each_member's_sign": {"agree": 4, "disagree": 0}, "on_each_pair's_order": {"agree": 6, "disagree": 0}, "mean_difference": 0.14, "mean_absolute_difference_as_percent_of_the_mean_size": 11.7, "mean_absolute_difference_in_changes_between_members_as_percent_of_their_mean_size": 2.9}, "r²SCAN-D4 against ωB97M-V": {"on_each_member's_sign": {"agree": 4, "disagree": 0}, "on_each_pair's_order": {"agree": 6, "disagree": 0}, "mean_difference": 0.21, "mean_absolute_difference_as_percent_of_the_mean_size": 17.5, "mean_absolute_difference_in_changes_between_members_as_percent_of_their_mean_size": 7.4}, "B2GP-PLYP-D3(BJ) against ωB97M-V": {"on_each_member's_sign": {"agree": 4, "disagree": 0}, "on_each_pair's_order": {"agree": 6, "disagree": 0}, "mean_difference": 0.29, "mean_absolute_difference_as_percent_of_the_mean_size": 24.2, "mean_absolute_difference_in_changes_between_members_as_percent_of_their_mean_size": 3.9}}}, {"quantity": "the threshold at 0 K of dissociative ionisation, in eV", "methods_and_checks": ["A threshold is the least energy that an electron has to bring for the parts at rest, with no barrier or resonance calculated, and a negative one means that the step gives out energy. Single points in PySCF, in a triple-zeta basis with diffuse functions (quadruple zeta for CCSD(T)), on ωB97X-D3(BJ) structures, with a shared spin–orbit shift and, unless the value is vertical, zero-point energy. A member may never have been made. Each ion has the lowest form that any start reached. Other isomers weren't searched for, and may lie lower. The check that follows covers only the members that are marked as within it. On 16 measured thresholds of dissociative ionisation (of halomethanes, three hydrides and three carbonyls), ωB97M-V is off by a mean of 0.25 eV (2.1%), which passes the limit of 3% that was set beforehand, as do its trends."], "members": [{"member": "e⁻ + RuH2(CO)3 → RuH(CO)3⁺ + H + 2 e⁻ (X = H)", "ωB97M-V": 10.08, "PBE0-D3(BJ)": 10.15, "r²SCAN-D4": 10.34, "B2GP-PLYP-D3(BJ)": 10.23, "CCSD(T)": 10.18}, {"member": "e⁻ + RuCl2(CO)3 → RuCl(CO)3⁺ + Cl + 2 e⁻ (X = Cl)", "ωB97M-V": 10.94, "PBE0-D3(BJ)": 11.01, "r²SCAN-D4": 11.13, "B2GP-PLYP-D3(BJ)": 11.06}, {"member": "e⁻ + RuBr2(CO)3 → RuBr(CO)3⁺ + Br + 2 e⁻ (X = Br)", "ωB97M-V": 10.34, "PBE0-D3(BJ)": 10.49, "r²SCAN-D4": 10.59, "B2GP-PLYP-D3(BJ)": 10.57}, {"member": "e⁻ + RuI2(CO)3 → RuI(CO)3⁺ + I + 2 e⁻ (X = I)", "ωB97M-V": 9.81, "PBE0-D3(BJ)": 9.88, "r²SCAN-D4": 9.81, "B2GP-PLYP-D3(BJ)": 9.96}], "agreement": {"margin": 0.05, "all methods": {"on_each_member's_sign": {"agree": 4, "disagree": 0}, "on_each_pair's_order": {"agree": 6, "disagree": 0}}, "PBE0-D3(BJ) against ωB97M-V": {"on_each_member's_sign": {"agree": 4, "disagree": 0}, "on_each_pair's_order": {"agree": 6, "disagree": 0}, "mean_difference": 0.09, "mean_absolute_difference_as_percent_of_the_mean_size": 0.9, "mean_absolute_difference_in_changes_between_members_as_percent_of_their_mean_size": 6.6}, "r²SCAN-D4 against ωB97M-V": {"on_each_member's_sign": {"agree": 4, "disagree": 0}, "on_each_pair's_order": {"agree": 6, "disagree": 0}, "mean_difference": 0.175, "mean_absolute_difference_as_percent_of_the_mean_size": 1.7, "mean_absolute_difference_in_changes_between_members_as_percent_of_their_mean_size": 23.0}, "B2GP-PLYP-D3(BJ) against ωB97M-V": {"on_each_member's_sign": {"agree": 4, "disagree": 0}, "on_each_pair's_order": {"agree": 6, "disagree": 0}, "mean_difference": 0.163, "mean_absolute_difference_as_percent_of_the_mean_size": 1.6, "mean_absolute_difference_in_changes_between_members_as_percent_of_their_mean_size": 9.0}}}, {"quantity": "the threshold at 0 K of dissociative attachment, with the electron on what remains, in eV", "methods_and_checks": ["A threshold is the least energy that an electron has to bring for the parts at rest, with no barrier or resonance calculated, and a negative one means that the step gives out energy. Single points in PySCF, in a triple-zeta basis with diffuse functions (quadruple zeta for CCSD(T)), on ωB97X-D3(BJ) structures, with a shared spin–orbit shift and, unless the value is vertical, zero-point energy. A member may never have been made. Each ion has the lowest form that any start reached. Other isomers weren't searched for, and may lie lower. Thresholds of attachment aren't checked against measurements."], "members": [{"member": "e⁻ + RuH2(CO)3 → RuH(CO)3⁻ + H (X = H)", "ωB97M-V": 0.93, "PBE0-D3(BJ)": 0.6, "r²SCAN-D4": 0.5, "B2GP-PLYP-D3(BJ)": 0.28, "CCSD(T)": 0.65}, {"member": "e⁻ + RuCl2(CO)3 → RuCl(CO)3⁻ + Cl (X = Cl)", "ωB97M-V": 0.33, "PBE0-D3(BJ)": 0.2, "r²SCAN-D4": 0.19, "B2GP-PLYP-D3(BJ)": -0.22}, {"member": "e⁻ + RuBr2(CO)3 → RuBr(CO)3⁻ + Br (X = Br)", "ωB97M-V": -0.27, "PBE0-D3(BJ)": -0.28, "r²SCAN-D4": -0.29, "B2GP-PLYP-D3(BJ)": -0.64}, {"member": "e⁻ + RuI2(CO)3 → RuI(CO)3⁻ + I (X = I)", "ωB97M-V": -0.79, "PBE0-D3(BJ)": -0.82, "r²SCAN-D4": -0.97, "B2GP-PLYP-D3(BJ)": -1.11}], "agreement": {"margin": 0.05, "all methods": {"on_each_member's_sign": {"agree": 3, "disagree": 1}, "on_each_pair's_order": {"agree": 6, "disagree": 0}}, "PBE0-D3(BJ) against ωB97M-V": {"on_each_member's_sign": {"agree": 4, "disagree": 0}, "on_each_pair's_order": {"agree": 6, "disagree": 0}, "mean_difference": -0.125, "mean_absolute_difference_as_percent_of_the_mean_size": 21.6, "mean_absolute_difference_in_changes_between_members_as_percent_of_their_mean_size": 18.4}, "r²SCAN-D4 against ωB97M-V": {"on_each_member's_sign": {"agree": 4, "disagree": 0}, "on_each_pair's_order": {"agree": 6, "disagree": 0}, "mean_difference": -0.193, "mean_absolute_difference_as_percent_of_the_mean_size": 33.2, "mean_absolute_difference_in_changes_between_members_as_percent_of_their_mean_size": 22.0}, "B2GP-PLYP-D3(BJ) against ωB97M-V": {"on_each_member's_sign": {"agree": 3, "disagree": 1}, "on_each_pair's_order": {"agree": 6, "disagree": 0}, "mean_difference": -0.473, "mean_absolute_difference_as_percent_of_the_mean_size": 81.5, "mean_absolute_difference_in_changes_between_members_as_percent_of_their_mean_size": 20.3}}}]}